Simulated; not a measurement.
{"formula": "Ba3GeS5", "space_group": "Pnma", "property": "relaxed structure and ground state", "method": {"name": "vdW-DF2", "program": "VASP 6.6.1", "in_general": "The crystal is relaxed with density functional theory in VASP, a plane-wave PAW code, using vdW-DF2, a nonlocal van der Waals functional, with spin. DFT starts from a learned potential's guess (PET-MAD or PET-OMat) where that lies near the starting structure, and from the starting structure too where the guess goes far. A few collinear magnetic orders are tried wherever a moment survives, and the relaxation keeps the starting symmetry unless such an order lowers it. All this is at 0 K, for perfectly ordered crystals, without zero-point energy, spin–orbit coupling or a Hubbard U. VASP gives the energies, forces and stresses, and our own optimiser moves the atoms and the cell, with the stress corrected for the finite cutoff."}, "structure": {"cell": {"a": 12.415, "b": 9.771, "c": 8.944}, "sites": [["Ba", "4c", 0.0183, 0.25, 0.1149], ["Ba", "8d", 0.1844, 0.0175, 0.5826], ["Ge", "4c", 0.4031, 0.25, 0.806], ["S", "4c", 0.2217, 0.25, 0.8523], ["S", "4c", 0.2674, 0.25, 0.3193], ["S", "4c", 0.502, 0.25, 0.0171], ["S", "8d", 0.0545, 0.5608, 0.1758]], "relaxed_in": "vdW-DF2", "starting_structure": "a measured one from the Crystallography Open Database", "before_relaxation": {"space_group": "Pnma", "cell": {"a": 12.053, "b": 9.55, "c": 8.598}, "sites": [["Ba", "4c", 0.0215, 0.25, 0.1114], ["Ba", "8d", 0.1808, 0.0182, 0.5771], ["Ge", "4c", 0.4008, 0.25, 0.805], ["S", "4c", 0.2196, 0.25, 0.851], ["S", "4c", 0.2664, 0.25, 0.3186], ["S", "4c", 0.4972, 0.25, 0.0214], ["S", "8d", 0.0571, 0.5592, 0.1806]]}}, "values": {"volume_Å3_per_atom": 30.14, "density_g_per_cm3": 3.95, "formation_energy_eV_per_atom": -1.778, "band_gap_eV": 1.73, "least_direct_gap_eV": 1.8, "magnetic_order": "none"}, "measured": ["Measured at an unlisted temperature: a = 12.053 Å, b = 9.550 Å and c = 8.598 Å (Pan et al., Journal of Solid State Chemistry, 2014; COD 1562237). The relaxed volume is 9.6% larger. In the measured cell, the relaxed fractional coordinates put every atom within 0.07 Å of its measured place."], "notes_on_the_results": {"notes": ["Relaxed Ba₃GeS₅: space group Pnma, 36 atoms in the primitive cell, 30.14 Å³ per atom, 3.95 g/cm³", "Neighbours: Ba1 has 8 S at 3.12 to 3.59 Å [distorted BaS₈ triangular dodecahedron]. Ba2 has 9 S at 3.33 to 4.05 Å and 2 Ge at 3.76 and 4.07 Å. Ge has 4 S (3 at 2.25 and 1 at 2.29 Å) [GeS₄ tetrahedron]. S1 and S3 have 1 Ge at 2.25 to 2.29 Å and 5 Ba at 3.30 to 3.54 Å. S2 has 6 Ba at 3.17 to 3.59 Å. S4 has 1 Ge at 2.25 Å and 5 Ba at 3.12 to 4.05 Å.", "Formation energy: −1.778 eV per atom, from bcc Ba (space group Im-3m), Ge (space group Fd-3m) and orthorhombic S₈ (space group Fddd).", "Magnetism: no moments survive from a start with parallel spins.", "Band gap (vdW-DF2): 1.73 eV, indirect, from Γ to a point near k = (0, 0, 0.42). At their nearest, the two edges' k-points lie 0.29 Å⁻¹ apart. The least direct gap is 1.80 eV, at a point near k = (0, 0, 0.35). Here k is in the reciprocal axes of the conventional cell."]}, "run_times": {"this_calculation": ["The learned potential PET-MAD, first guess at the structure, which DFT may not use (36 atoms): 13 s on 4 vCPUs (AMD EPYC).", "VASP, vdW-DF2 single point, 2 runs (36 atoms): 2.5 min (4 k-points, spin-polarised, light settings) and 5.7 min (24 k-points) on 32 vCPUs (AMD EPYC).", "The learned potential PET-OMat, finite-difference Hessian to precondition DFT's relaxation (36 atoms): 12 s on 4 vCPUs (AMD EPYC).", "VASP, vdW-DF2 relaxation (36 atoms, 4 k-points, 6 steps): 10 min on 32 vCPUs (AMD EPYC).", "VASP, vdW-DF2 single point with band energies (36 atoms, 12 k-points, bands at 76 k-points): 25 min on 32 vCPUs (AMD EPYC).", "Together these used 23 vCPU-hours."]}}